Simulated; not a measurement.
{"formula": "NiPt3Ge4", "space_group": "Pm", "property": "plasma frequency and Fermi velocity", "method": {"name": "r²SCAN", "program": "The DFT code and BoltzTraP2 26.3.1", "known_error": "In our tests on 28 metals, its plasma frequencies missed the measured ones by 13% in the median and were mostly too high, most of all in the magnets Fe and FeSn, at 1.7 and 2.6 times the measured."}, "notes": ["BoltzTraP2 interpolated the bands from 440 irreducible k-points. The sums over the Fermi surface are at 300 K, without spin–orbit coupling. The plasma frequency is Drude's, unscreened. All electrons are taken to have one mean free path λ, which isn't calculated. Correlations that make electrons heavier are left out."], "values": {"plasma_frequency_eV": 4.24, "rms_fermi_velocity_1e5_m_per_s": 6.16, "resistivity_times_mean_free_path_1e-16_ohm_m2": 18.3, "lowest_plasma_frequency_eV": 3.71, "highest_plasma_frequency_eV": 4.65, "resistivity_times_mean_free_path_along_best_axis_1e-16_ohm_m2": 15.8, "resistivity_times_mean_free_path_along_worst_axis_1e-16_ohm_m2": 23.2}, "structure": {"cell": {"a": 5.622, "b": 3.661, "c": 6.094, "beta": 90.05}, "sites": [["Ni", "1a", 0, 0, 0], ["Pt", "1a", 0.4977, 0, 0.1017], ["Pt", "1b", -0.0004, 0.5, 0.615], ["Pt", "1b", 0.4962, 0.5, 0.493], ["Ge", "1a", 0.3063, 0, 0.7225], ["Ge", "1a", 0.8208, 0, 0.378], ["Ge", "1b", 0.1785, 0.5, 0.2031], ["Ge", "1b", 0.6991, 0.5, 0.8968]], "relaxed_in": "r²SCAN", "starting_structure": "a calculated one from the Open Quantum Materials Database"}, "ground_state": {"method": "r²SCAN", "program": "dft", "energy_above_hull_meV_per_atom": 5, "magnetic_order": "none"}, "notes_on_the_results": {"notes": ["The plasma frequency is 4.65 eV along b, 4.31 along a and 3.71 along c, with a root mean square of 4.24. On their own k-mesh, these sums have 0.28 states per eV and atom at the Fermi level.", "The resistivity times λ is 15.8 × 10⁻¹⁶ Ω m² along b, 17.3 at 4° from the normal to the bc plane and 23.2 at 4° from c, with a harmonic mean of 18.3."]}, "run_times": {"this_property": ["r²SCAN single point with band energies, 3 runs (8 atoms, 350 k-points): from 15 s (bands at 168 k-points) to 19 s (bands at 440 k-points) on 16 vCPUs (AMD EPYC), summing to 52 s.", "BoltzTraP2, band interpolation and Boltzmann transport, 2 runs (8 atoms, 4 bands): 6 s (168 irreducible k-points) and 7 s (440 irreducible k-points) on 4 vCPUs (AMD EPYC).", "Together these used 15 vCPU-minutes."]}}